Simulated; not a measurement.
{"material": "amorphous Hf₂P₂O₉ on 4H-SiC", "family": "amorphous insulators on GaN and silicon carbide", "design": {"channel": "4H-SiC", "host": "P", "guest": "Hf", "share": 0.5, "nitrogen": 0}, "what": "one periodic stack of amorphous Hf₂P₂O₉ and 4H-SiC(0001), with two interfaces", "formula": "Hf16C120H24O84P16Si120", "method": "Quenched from the melt with the learned potential PET-MAD, and partly relaxed in r²SCAN with the channel's inner planes held. The barriers use this stack's line-up, HSE06 edges for the channel, and dielectric-dependent PBE0 edges for the vibrating glass. The channel is two mirrored halves, whose backs are capped with hydrogen and face each other across a gap.", "check_against_measurements": {"summary": "Barriers for holes were compared with 18 photoemission values from three groups, mostly of simple oxides on GaN. A change of insulator within one group's values was 0.63 eV off, against 1.03 eV for predicting no change, but among the metal oxides alone it was hardly better than predicting no change. Barriers for electrons failed the same check (1.6 eV off, no better than no change), and oxynitrides, the interface's own dipole and the other properties are unchecked.", "properties": {"barrier for holes": {"bar": "missed, with an error in a change of 0.63 eV, where 0.5 was allowed and predicting no change gives 1.03", "least_change_taken_as_resolved": "0.65 eV"}}, "failed": {"barrier for electrons": "an error in a change of 1.63 eV, against a bar of 0.50 and 1.60 for predicting no change"}}, "known_limit": "Against 12 measured cases on GaN and SiC, ten of this method's conduction edges were within about 0.8 eV, as often high as low. MgO's was about 3 eV too low, and that of an oxide of Al and Ti 1.5 eV too high. So a change in the barrier for electrons between insulators was no better than predicting none.", "caveats": ["By our own rule, a cell is partly crystallised if its cations' strongest Bragg peak is over half a perfect crystal's. Glassy ones have 0.15 to 0.4 of it, and some lie between.", "The hybrid's gaps of these glasses can miss those of real films by about 2 eV either way. Silica's is 9.9 eV against a measured 8.9 (Afanas'ev and Stesmans, 2000), and MgO's barriers on GaN are 2.3 eV for holes and 0.1 for electrons, against a measured 1.2 and 2.8 (Supardan and colleagues, 2019)."], "against_photoemission": "This very pair wasn't compared. In the check's Al₂Hf₂O₇ on 4H-SiC, the insulator's conduction edge over the channel's valence edge is 0.24 eV below one group's measured value, and the barrier for holes is 1.01 eV above one group's measured value. In the check's HfO₂ on 4H-SiC, the insulator's conduction edge over the channel's valence edge is 0.23 eV above one group's measured value, and the barrier for holes is 0.57 eV above one group's measured value. This design may miss by another amount.", "quench_ps": 13.8, "partly_crystallised": false, "strongest_bragg_peak_of_the_cations": 0.297, "barriers_ev": {"electrons": 2.983, "holes": 2.198}, "r2scan_gap_at_one_k_point_ev": 3.082, "largest_force_left_ev_angstrom": 0.072, "structure_from_learned_potential": {"lattice_angstrom": [[9.228, 5.328, 0.0], [-9.228, 5.328, 0.0], [0.0, 0.0, 46.226]], "sites_fractional": [["Si", 0.9985, 0.5049, 0.5931], ["Si", 0.1686, 0.8356, 0.5944], ["Si", 0.9974, 0.0042, 0.5904], ["Si", 0.1632, 0.3343, 0.5902], ["Si", 0.3284, 0.6678, 0.5936], ["Si", 0.3227, 0.1587, 0.5911], ["Si", 0.4931, 0.4931, 0.5913], ["Si", 0.6612, 0.8318, 0.593], ["Si", 0.4941, 0.0045, 0.5954], ["Si", 0.6632, 0.3411, 0.5933], ["Si", 0.8287, 0.6711, 0.5948], ["Si", 0.833, 0.1693, 0.5915], ["C", 0.1639, 0.6689, 0.579], ["C", 0.3304, 0.9976, 0.5783], ["C", 0.1625, 0.1687, 0.5772], ["C", 0.3305, 0.5008, 0.5795], ["C", 0.4968, 0.8369, 0.5808], ["C", 0.494, 0.3284, 0.5785], ["C", 0.6608, 0.6642, 0.5794], ["C", 0.8283, 0.0001, 0.5786], ["C", 0.6655, 0.1712, 0.5817], ["C", 0.831, 0.5046, 0.5802], ["C", 0.9993, 0.836, 0.5811], ["C", 0.9974, 0.3366, 0.5787], ["Si", 0.1664, 0.6677, 0.5386], ["Si", 0.3328, 0.9985, 0.5382], ["Si", 0.1661, 0.1669, 0.5372], ["Si", 0.333, 0.5005, 0.5382], ["Si", 0.499, 0.8342, 0.5392], ["Si", 0.4994, 0.3323, 0.538], ["Si", 0.6657, 0.666, 0.5385], ["Si", 0.8321, 0.9998, 0.5379], ["Si", 0.6661, 0.1674, 0.5391], ["Si", 0.8329, 0.5012, 0.5389], ["Si", 0.0002, 0.8334, 0.539], ["Si", 0.9995, 0.3342, 0.5379], ["C", 0.1667, 0.5, 0.5249], ["C", 0.3333, 0.8333, 0.5249], ["C", 0.1667, 1.0, 0.5249], ["C", 0.3333, 0.3333, 0.5249], ["C", 0.5, 0.6667, 0.5249], ["C", 0.5, 0.1667, 0.5249], ["C", 0.6667, 0.5, 0.5249], ["C", 0.8333, 0.8333, 0.5249], ["C", 0.6667, 1.0, 0.5249], ["C", 0.8333, 0.3333, 0.5249], ["C", 0.0, 0.6667, 0.5249], ["C", 0.0, 0.1667, 0.5249], ["Si", 0.1667, 0.5, 0.4839], ["Si", 0.3333, 0.8333, 0.4839], ["Si", 0.1667, 1.0, 0.4839], ["Si", 0.3333, 0.3333, 0.4839], ["Si", 0.5, 0.6667, 0.4839], ["Si", 0.5, 0.1667, 0.4839], ["Si", 0.6667, 0.5, 0.4839], ["Si", 0.8333, 0.8333, 0.4839], ["Si", 0.6667, 1.0, 0.4839], ["Si", 0.8333, 0.3333, 0.4839], ["Si", 0.0, 0.6667, 0.4839], ["Si", 0.0, 0.1667, 0.4839], ["C", 0.1667, 0.6667, 0.4702], ["C", 0.3333, 0.0, 0.4702], ["C", 0.1667, 0.1667, 0.4702], ["C", 0.3333, 0.5, 0.4702], ["C", 0.5, 0.8333, 0.4702], ["C", 0.5, 0.3333, 0.4702], ["C", 0.6667, 0.6667, 0.4702], ["C", 0.8333, 0.0, 0.4702], ["C", 0.6667, 0.1667, 0.4702], ["C", 0.8333, 0.5, 0.4702], ["C", 0.0, 0.8333, 0.4702], ["C", 0.0, 0.3333, 0.4702], ["Si", 0.1667, 0.6667, 0.4294], ["Si", 0.3333, 0.0, 0.4294], ["Si", 0.1667, 0.1667, 0.4294], ["Si", 0.3333, 0.5, 0.4294], ["Si", 0.5, 0.8333, 0.4294], ["Si", 0.5, 0.3333, 0.4294], ["Si", 0.6667, 0.6667, 0.4294], ["Si", 0.8333, 0.0, 0.4294], ["Si", 0.6667, 0.1667, 0.4294], ["Si", 0.8333, 0.5, 0.4294], ["Si", 0.0, 0.8333, 0.4294], ["Si", 0.0, 0.3333, 0.4294], ["C", 1.0, 0.5, 0.4159], ["C", 0.1667, 0.8333, 0.4159], ["C", 0.0, 0.0, 0.4159], ["C", 0.1667, 0.3333, 0.4159], ["C", 0.3333, 0.6667, 0.4159], ["C", 0.3333, 0.1667, 0.4159], ["C", 0.5, 0.5, 0.4159], ["C", 0.6667, 0.8333, 0.4159], ["C", 0.5, 1.0, 0.4159], ["C", 0.6667, 0.3333, 0.4159], ["C", 0.8333, 0.6667, 0.4159], ["C", 0.8333, 0.1667, 0.4159], ["Si", 1.0, 0.5, 0.375], ["Si", 0.1667, 0.8333, 0.375], ["Si", 0.0, 0.0, 0.375], ["Si", 0.1667, 0.3333, 0.375], ["Si", 0.3333, 0.6667, 0.375], ["Si", 0.3333, 0.1667, 0.375], ["Si", 0.5, 0.5, 0.375], ["Si", 0.6667, 0.8333, 0.375], ["Si", 0.5, 1.0, 0.375], ["Si", 0.6667, 0.3333, 0.375], ["Si", 0.8333, 0.6667, 0.375], ["Si", 0.8333, 0.1667, 0.375], ["C", 0.1667, 0.6667, 0.3613], ["C", 0.3333, 0.0, 0.3613], ["C", 0.1667, 0.1667, 0.3613], ["C", 0.3333, 0.5, 0.3613], ["C", 0.5, 0.8333, 0.3613], ["C", 0.5, 0.3333, 0.3613], ["C", 0.6667, 0.6667, 0.3613], ["C", 0.8333, 0.0, 0.3613], ["C", 0.6667, 0.1667, 0.3613], ["C", 0.8333, 0.5, 0.3613], ["C", 0.0, 0.8333, 0.3613], ["C", 0.0, 0.3333, 0.3613], ["H", 0.1667, 0.6667, 0.3382], ["H", 0.3333, 0.0, 0.3382], ["H", 0.1667, 0.1667, 0.3382], ["H", 0.3333, 0.5, 0.3382], ["H", 0.5, 0.8333, 0.3382], ["H", 0.5, 0.3333, 0.3382], ["H", 0.6667, 0.6667, 0.3382], ["H", 0.8333, 0.0, 0.3382], ["H", 0.6667, 0.1667, 0.3382], ["H", 0.8333, 0.5, 0.3382], ["H", 0.0, 0.8333, 0.3382], ["H", 0.0, 0.3333, 0.3382], ["Si", 0.0004, 0.4984, 0.9996], ["Si", 0.1704, 0.8368, 0.0016], ["Si", 0.007, 0.0088, 0.9981], ["Si", 0.1669, 0.3338, 0.9994], ["Si", 0.3323, 0.6717, 0.0008], ["Si", 0.3333, 0.1678, 0.0005], ["Si", 0.5039, 0.5056, 0.0015], ["Si", 0.6688, 0.8327, 0.0], ["Si", 0.4991, 0.0012, 0.0008], ["Si", 0.6673, 0.338, 0.9995], ["Si", 0.8418, 0.6726, 0.002], ["Si", 0.8338, 0.1725, 0.9968], ["C", 0.1657, 0.6674, 0.0139], ["C", 0.3354, 0.002, 0.0146], ["C", 0.1692, 0.1704, 0.0145], ["C", 0.335, 0.5051, 0.0126], ["C", 0.5027, 0.8352, 0.0134], ["C", 0.5011, 0.3371, 0.0132], ["C", 0.672, 0.6702, 0.0143], ["C", 0.834, 0.0031, 0.011], ["C", 0.666, 0.1686, 0.0124], ["C", 0.8352, 0.5023, 0.0138], ["C", 0.0059, 0.8406, 0.0136], ["C", 0.9999, 0.3328, 0.0133], ["Si", 0.1661, 0.6663, 0.0548], ["Si", 0.3336, 0.0005, 0.055], ["Si", 0.1666, 0.1671, 0.0545], ["Si", 0.333, 0.5006, 0.0543], ["Si", 0.5008, 0.8338, 0.0547], ["Si", 0.5001, 0.3339, 0.0544], ["Si", 0.6677, 0.6674, 0.0551], ["Si", 0.8338, 0.0013, 0.0534], ["Si", 0.6668, 0.1671, 0.0539], ["Si", 0.8336, 0.5001, 0.0545], ["Si", 0.0015, 0.8353, 0.0546], ["Si", 0.9995, 0.3325, 0.054], ["C", 0.1667, 0.5, 0.068], ["C", 0.3333, 0.8333, 0.068], ["C", 0.1667, 1.0, 0.068], ["C", 0.3333, 0.3333, 0.068], ["C", 0.5, 0.6667, 0.068], ["C", 0.5, 0.1667, 0.068], ["C", 0.6667, 0.5, 0.068], ["C", 0.8333, 0.8333, 0.068], ["C", 0.6667, 1.0, 0.068], ["C", 0.8333, 0.3333, 0.068], ["C", 0.0, 0.6667, 0.068], ["C", 0.0, 0.1667, 0.068], ["Si", 0.1667, 0.5, 0.1089], ["Si", 0.3333, 0.8333, 0.1089], ["Si", 0.1667, 1.0, 0.1089], ["Si", 0.3333, 0.3333, 0.1089], ["Si", 0.5, 0.6667, 0.1089], ["Si", 0.5, 0.1667, 0.1089], ["Si", 0.6667, 0.5, 0.1089], ["Si", 0.8333, 0.8333, 0.1089], ["Si", 0.6667, 1.0, 0.1089], ["Si", 0.8333, 0.3333, 0.1089], ["Si", 0.0, 0.6667, 0.1089], ["Si", 0.0, 0.1667, 0.1089], ["C", 0.1667, 0.6667, 0.1226], ["C", 0.3333, 0.0, 0.1226], ["C", 0.1667, 0.1667, 0.1226], ["C", 0.3333, 0.5, 0.1226], ["C", 0.5, 0.8333, 0.1226], ["C", 0.5, 0.3333, 0.1226], ["C", 0.6667, 0.6667, 0.1226], ["C", 0.8333, 0.0, 0.1226], ["C", 0.6667, 0.1667, 0.1226], ["C", 0.8333, 0.5, 0.1226], ["C", 0.0, 0.8333, 0.1226], ["C", 0.0, 0.3333, 0.1226], ["Si", 0.1667, 0.6667, 0.1634], ["Si", 0.3333, 0.0, 0.1634], ["Si", 0.1667, 0.1667, 0.1634], ["Si", 0.3333, 0.5, 0.1634], ["Si", 0.5, 0.8333, 0.1634], ["Si", 0.5, 0.3333, 0.1634], ["Si", 0.6667, 0.6667, 0.1634], ["Si", 0.8333, 0.0, 0.1634], ["Si", 0.6667, 0.1667, 0.1634], ["Si", 0.8333, 0.5, 0.1634], ["Si", 0.0, 0.8333, 0.1634], ["Si", 0.0, 0.3333, 0.1634], ["C", 1.0, 0.5, 0.1769], ["C", 0.1667, 0.8333, 0.1769], ["C", 0.0, 0.0, 0.1769], ["C", 0.1667, 0.3333, 0.1769], ["C", 0.3333, 0.6667, 0.1769], ["C", 0.3333, 0.1667, 0.1769], ["C", 0.5, 0.5, 0.1769], ["C", 0.6667, 0.8333, 0.1769], ["C", 0.5, 1.0, 0.1769], ["C", 0.6667, 0.3333, 0.1769], ["C", 0.8333, 0.6667, 0.1769], ["C", 0.8333, 0.1667, 0.1769], ["Si", 1.0, 0.5, 0.2179], ["Si", 0.1667, 0.8333, 0.2179], ["Si", 0.0, 0.0, 0.2179], ["Si", 0.1667, 0.3333, 0.2179], ["Si", 0.3333, 0.6667, 0.2179], ["Si", 0.3333, 0.1667, 0.2179], ["Si", 0.5, 0.5, 0.2179], ["Si", 0.6667, 0.8333, 0.2179], ["Si", 0.5, 1.0, 0.2179], ["Si", 0.6667, 0.3333, 0.2179], ["Si", 0.8333, 0.6667, 0.2179], ["Si", 0.8333, 0.1667, 0.2179], ["C", 0.1667, 0.6667, 0.2315], ["C", 0.3333, 0.0, 0.2315], ["C", 0.1667, 0.1667, 0.2315], ["C", 0.3333, 0.5, 0.2315], ["C", 0.5, 0.8333, 0.2315], ["C", 0.5, 0.3333, 0.2315], ["C", 0.6667, 0.6667, 0.2315], ["C", 0.8333, 0.0, 0.2315], ["C", 0.6667, 0.1667, 0.2315], ["C", 0.8333, 0.5, 0.2315], ["C", 0.0, 0.8333, 0.2315], ["C", 0.0, 0.3333, 0.2315], ["H", 0.1667, 0.6667, 0.2547], ["H", 0.3333, 0.0, 0.2547], ["H", 0.1667, 0.1667, 0.2547], ["H", 0.3333, 0.5, 0.2547], ["H", 0.5, 0.8333, 0.2547], ["H", 0.5, 0.3333, 0.2547], ["H", 0.6667, 0.6667, 0.2547], ["H", 0.8333, 0.0, 0.2547], ["H", 0.6667, 0.1667, 0.2547], ["H", 0.8333, 0.5, 0.2547], ["H", 0.0, 0.8333, 0.2547], ["H", 0.0, 0.3333, 0.2547], ["P", 0.1224, 0.9027, 0.819], ["O", 0.7409, 0.3239, 0.771], ["O", 0.0238, 0.0895, 0.8581], ["O", 0.3102, 0.654, 0.628], ["Hf", 0.0589, 0.9778, 0.7533], ["P", 0.4602, 0.8088, 0.6965], ["O", 0.4741, 0.8189, 0.8609], ["O", 0.4691, 0.9725, 0.9645], ["O", 0.0139, 0.1732, 0.6712], ["O", 0.4707, 0.0927, 0.7514], ["O", 0.9684, 0.8266, 0.9187], ["O", 0.8766, 0.9411, 0.775], ["O", 0.4548, 0.2573, 0.6639], ["O", 0.1418, 0.0271, 0.6771], ["Hf", 0.4686, 0.4308, 0.8323], ["O", 0.2841, 0.4407, 0.8174], ["O", 0.2594, 0.1221, 0.7405], ["O", 0.1773, 0.5105, 0.6818], ["O", 0.6151, 0.7177, 0.7374], ["P", 0.7354, 0.4055, 0.8685], ["O", 0.8135, 0.575, 0.8677], ["O", 0.3286, 0.8462, 0.9196], ["O", 0.3505, 0.683, 0.7185], ["O", 0.205, 0.9916, 0.8451], ["O", 0.1633, 0.0765, 0.8981], ["O", 0.1224, 0.2802, 0.9002], ["O", 0.3562, 0.8286, 0.676], ["Hf", 0.7145, 0.737, 0.66], ["O", 0.9588, 0.813, 0.8305], ["Hf", 0.9746, 0.6044, 0.8364], ["P", 0.867, 0.6884, 0.9334], ["O", 0.3299, 0.7021, 0.9647], ["O", 0.6559, 0.3729, 0.629], ["O", 0.6743, 0.3474, 0.9643], ["O", 0.7348, 0.3317, 0.8977], ["O", 0.7051, 0.6528, 0.9262], ["Hf", 0.6549, 0.0912, 0.7477], ["O", 0.8868, 0.5663, 0.9244], ["O", 0.556, 0.9411, 0.7146], ["O", 0.482, 0.026, 0.6299], ["O", 0.9955, 0.0354, 0.6264], ["O", 0.8636, 0.6977, 0.9667], ["O", 0.871, 0.9081, 0.6792], ["Hf", 0.1588, 0.6507, 0.6551], ["Hf", 0.2787, 0.7444, 0.878], ["O", 0.8381, 0.1526, 0.7798], ["O", 0.546, 0.7525, 0.6802], ["Hf", 0.3479, 0.4743, 0.8962], ["O", 0.3296, 0.1586, 0.9658], ["O", 0.0397, 0.6872, 0.6866], ["O", 0.3779, 0.0556, 0.701], ["O", 0.7039, 0.5319, 0.7586], ["O", 0.6549, 0.8028, 0.9634], ["O", 0.584, 0.643, 0.8136], ["P", 0.0038, 0.1749, 0.6381], ["O", 0.4309, 0.4758, 0.7602], ["P", 0.5468, 0.3955, 0.6484], ["P", 0.257, 0.5118, 0.7094], ["P", 0.0155, 0.0372, 0.6879], ["O", 0.1825, 0.8351, 0.6305], ["O", 0.4818, 0.6574, 0.9232], ["O", 0.8374, 0.3843, 0.8475], ["O", 0.0087, 0.0716, 0.7192], ["O", 0.0715, 0.4495, 0.7923], ["O", 0.0261, 0.0265, 0.9638], ["O", 0.0904, 0.7416, 0.8713], ["O", 0.0048, 0.5132, 0.6282], ["O", 0.5699, 0.375, 0.8011], ["O", 0.2875, 0.129, 0.6247], ["P", 0.3301, 0.8388, 0.9518], ["Hf", 0.9986, 0.8835, 0.8743], ["O", 0.7577, 0.9584, 0.8212], ["P", 0.587, 0.6618, 0.9447], ["Hf", 0.5664, 0.5199, 0.7262], ["P", 0.2147, 0.5327, 0.8094], ["O", 0.6126, 0.5162, 0.6708], ["O", 0.9519, 0.5454, 0.7326], ["Hf", 0.5077, 0.6675, 0.7744], ["O", 0.5044, 0.5691, 0.8653], ["O", 0.8243, 0.1919, 0.9619], ["Hf", 0.6325, 0.7839, 0.8495], ["O", 0.8657, 0.1757, 0.6283], ["O", 0.1414, 0.9997, 0.793], ["O", 0.1394, 0.3102, 0.6268], ["O", 0.4762, 0.4599, 0.6271], ["O", 0.1946, 0.8375, 0.9652], ["O", 0.1711, 0.5832, 0.8378], ["O", 0.1446, 0.7777, 0.8101], ["P", 0.1467, 0.1869, 0.8776], ["O", 0.8, 0.638, 0.7062], ["O", 0.9919, 0.4887, 0.9649], ["P", 0.7836, 0.9955, 0.7895], ["P", 0.9493, 0.6645, 0.7141], ["O", 0.1738, 0.3314, 0.9647], ["Hf", 0.9534, 0.3826, 0.7536], ["P", 0.7103, 0.4427, 0.7834], ["O", 0.8433, 0.5459, 0.8012], ["P", 0.4031, 0.1463, 0.7283], ["O", 0.3772, 0.3539, 0.9228], ["O", 0.0278, 0.805, 0.733], ["O", 0.5796, 0.3516, 0.8581], ["O", 0.5095, 0.3038, 0.7223], ["O", 0.8178, 0.6848, 0.6295], ["O", 0.8253, 0.2284, 0.7266], ["Hf", 0.8241, 0.3576, 0.9388], ["O", 0.7936, 0.8361, 0.875], ["O", 0.6287, 0.9192, 0.7745], ["O", 0.2278, 0.5681, 0.8964], ["O", 0.1487, 0.4371, 0.7336], ["Hf", 0.3338, 0.0318, 0.6575], ["O", 0.2911, 0.2998, 0.863], ["O", 0.3257, 0.6616, 0.7911], ["Hf", 0.1993, 0.1905, 0.94], ["O", 0.5234, 0.5318, 0.9658], ["O", 0.3635, 0.4615, 0.7039], ["O", 0.6685, 0.8287, 0.6279]]}, "structure_after_r2scan": {"lattice_angstrom": [[9.228, 5.328, 0.0], [-9.228, 5.328, 0.0], [0.0, 0.0, 46.226]], "sites_fractional": [["Si", 0.0004, 0.503, 0.5935], ["Si", 0.1702, 0.8336, 0.5947], ["Si", 0.9986, 0.0017, 0.5903], ["Si", 0.164, 0.3318, 0.5907], ["Si", 0.331, 0.6662, 0.5935], ["Si", 0.3242, 0.1577, 0.5913], ["Si", 0.4955, 0.4926, 0.5916], ["Si", 0.6631, 0.8315, 0.5927], ["Si", 0.4959, 0.0031, 0.5952], ["Si", 0.6648, 0.339, 0.5932], ["Si", 0.8305, 0.6693, 0.5942], ["Si", 0.8345, 0.1674, 0.5919], ["C", 0.1656, 0.6673, 0.5792], ["C", 0.3316, 0.9967, 0.5784], ["C", 0.1637, 0.1671, 0.5774], ["C", 0.3318, 0.4984, 0.5797], ["C", 0.4983, 0.8357, 0.5805], ["C", 0.4956, 0.3278, 0.5787], ["C", 0.6621, 0.6634, 0.5793], ["C", 0.83, 0.9992, 0.5785], ["C", 0.6673, 0.1699, 0.5817], ["C", 0.8327, 0.5027, 0.5802], ["C", 0.0011, 0.8344, 0.5809], ["C", 0.9986, 0.3349, 0.5789], ["Si", 0.1667, 0.6675, 0.5387], ["Si", 0.3329, 0.9983, 0.5384], ["Si", 0.1663, 0.1667, 0.5374], ["Si", 0.3331, 0.4998, 0.5384], ["Si", 0.4991, 0.834, 0.5392], ["Si", 0.4994, 0.3321, 0.5381], ["Si", 0.6657, 0.6657, 0.5385], ["Si", 0.8323, 0.9997, 0.538], ["Si", 0.6666, 0.1672, 0.5391], ["Si", 0.8334, 0.5008, 0.5389], ["Si", 0.0007, 0.8332, 0.5389], ["Si", 0.9997, 0.3339, 0.5382], ["C", 0.1667, 0.5, 0.5249], ["C", 0.3333, 0.8333, 0.5249], ["C", 0.1667, 1.0, 0.5249], ["C", 0.3333, 0.3333, 0.5249], ["C", 0.5, 0.6667, 0.5249], ["C", 0.5, 0.1667, 0.5249], ["C", 0.6667, 0.5, 0.5249], ["C", 0.8333, 0.8333, 0.5249], ["C", 0.6667, 1.0, 0.5249], ["C", 0.8333, 0.3333, 0.5249], ["C", 0.0, 0.6667, 0.5249], ["C", 0.0, 0.1667, 0.5249], ["Si", 0.1667, 0.5, 0.4839], ["Si", 0.3333, 0.8333, 0.4839], ["Si", 0.1667, 1.0, 0.4839], ["Si", 0.3333, 0.3333, 0.4839], ["Si", 0.5, 0.6667, 0.4839], ["Si", 0.5, 0.1667, 0.4839], ["Si", 0.6667, 0.5, 0.4839], ["Si", 0.8333, 0.8333, 0.4839], ["Si", 0.6667, 1.0, 0.4839], ["Si", 0.8333, 0.3333, 0.4839], ["Si", 0.0, 0.6667, 0.4839], ["Si", 0.0, 0.1667, 0.4839], ["C", 0.1667, 0.6667, 0.4702], ["C", 0.3333, 0.0, 0.4702], ["C", 0.1667, 0.1667, 0.4702], ["C", 0.3333, 0.5, 0.4702], ["C", 0.5, 0.8333, 0.4702], ["C", 0.5, 0.3333, 0.4702], ["C", 0.6667, 0.6667, 0.4702], ["C", 0.8333, 0.0, 0.4702], ["C", 0.6667, 0.1667, 0.4702], ["C", 0.8333, 0.5, 0.4702], ["C", 0.0, 0.8333, 0.4702], ["C", 0.0, 0.3333, 0.4702], ["Si", 0.1667, 0.6667, 0.4294], ["Si", 0.3333, 0.0, 0.4294], ["Si", 0.1667, 0.1667, 0.4294], ["Si", 0.3333, 0.5, 0.4294], ["Si", 0.5, 0.8333, 0.4294], ["Si", 0.5, 0.3333, 0.4294], ["Si", 0.6667, 0.6667, 0.4294], ["Si", 0.8333, 0.0, 0.4294], ["Si", 0.6667, 0.1667, 0.4294], ["Si", 0.8333, 0.5, 0.4294], ["Si", 0.0, 0.8333, 0.4294], ["Si", 0.0, 0.3333, 0.4294], ["C", 1.0, 0.5, 0.4159], ["C", 0.1667, 0.8333, 0.4159], ["C", 0.0, 0.0, 0.4159], ["C", 0.1667, 0.3333, 0.4159], ["C", 0.3333, 0.6667, 0.4159], ["C", 0.3333, 0.1667, 0.4159], ["C", 0.5, 0.5, 0.4159], ["C", 0.6667, 0.8333, 0.4159], ["C", 0.5, 1.0, 0.4159], ["C", 0.6667, 0.3333, 0.4159], ["C", 0.8333, 0.6667, 0.4159], ["C", 0.8333, 0.1667, 0.4159], ["Si", 1.0, 0.5, 0.375], ["Si", 0.1667, 0.8333, 0.375], ["Si", 0.0, 0.0, 0.375], ["Si", 0.1667, 0.3333, 0.375], ["Si", 0.3333, 0.6667, 0.375], ["Si", 0.3333, 0.1667, 0.375], ["Si", 0.5, 0.5, 0.375], ["Si", 0.6667, 0.8333, 0.375], ["Si", 0.5, 1.0, 0.375], ["Si", 0.6667, 0.3333, 0.375], ["Si", 0.8333, 0.6667, 0.375], ["Si", 0.8333, 0.1667, 0.375], ["C", 0.1667, 0.6667, 0.3613], ["C", 0.3333, 0.0, 0.3613], ["C", 0.1667, 0.1667, 0.3613], ["C", 0.3333, 0.5, 0.3613], ["C", 0.5, 0.8333, 0.3613], ["C", 0.5, 0.3333, 0.3613], ["C", 0.6667, 0.6667, 0.3613], ["C", 0.8333, 0.0, 0.3613], ["C", 0.6667, 0.1667, 0.3613], ["C", 0.8333, 0.5, 0.3613], ["C", 0.0, 0.8333, 0.3613], ["C", 0.0, 0.3333, 0.3613], ["H", 0.1667, 0.6667, 0.3382], ["H", 0.3333, 0.0, 0.3382], ["H", 0.1667, 0.1667, 0.3382], ["H", 0.3333, 0.5, 0.3382], ["H", 0.5, 0.8333, 0.3382], ["H", 0.5, 0.3333, 0.3382], ["H", 0.6667, 0.6667, 0.3382], ["H", 0.8333, 0.0, 0.3382], ["H", 0.6667, 0.1667, 0.3382], ["H", 0.8333, 0.5, 0.3382], ["H", 0.0, 0.8333, 0.3382], ["H", 0.0, 0.3333, 0.3382], ["Si", 0.9993, 0.4956, 0.9994], ["Si", 0.1703, 0.8339, 0.0014], ["Si", 0.0054, 0.0043, 0.9982], ["Si", 0.1664, 0.3301, 0.9991], ["Si", 0.3319, 0.6682, 0.0012], ["Si", 0.3324, 0.1643, 0.0006], ["Si", 0.5046, 0.5031, 0.0012], ["Si", 0.667, 0.83, 0.0003], ["Si", 0.4988, 0.9983, 0.001], ["Si", 0.6662, 0.3332, 0.9997], ["Si", 0.8408, 0.6691, 0.0018], ["Si", 0.8335, 0.1683, 0.9976], ["C", 0.1649, 0.6645, 0.014], ["C", 0.3351, 0.9994, 0.0146], ["C", 0.1681, 0.1671, 0.0144], ["C", 0.3349, 0.5018, 0.0123], ["C", 0.502, 0.8327, 0.0137], ["C", 0.5004, 0.3343, 0.0131], ["C", 0.6717, 0.668, 0.0142], ["C", 0.8333, 0.9995, 0.0113], ["C", 0.6657, 0.1653, 0.0128], ["C", 0.8341, 0.4994, 0.0137], ["C", 0.0052, 0.837, 0.0135], ["C", 0.0005, 0.331, 0.0133], ["Si", 0.1657, 0.6656, 0.0546], ["Si", 0.3334, 0.0, 0.0549], ["Si", 0.1664, 0.1665, 0.0544], ["Si", 0.333, 0.4999, 0.0541], ["Si", 0.5007, 0.8334, 0.0547], ["Si", 0.5, 0.3335, 0.0543], ["Si", 0.6678, 0.667, 0.0549], ["Si", 0.8336, 0.0005, 0.0534], ["Si", 0.6665, 0.1662, 0.054], ["Si", 0.8334, 0.4995, 0.0544], ["Si", 0.0017, 0.8348, 0.0545], ["Si", 0.9998, 0.3323, 0.0539], ["C", 0.1667, 0.5, 0.068], ["C", 0.3333, 0.8333, 0.068], ["C", 0.1667, 1.0, 0.068], ["C", 0.3333, 0.3333, 0.068], ["C", 0.5, 0.6667, 0.068], ["C", 0.5, 0.1667, 0.068], ["C", 0.6667, 0.5, 0.068], ["C", 0.8333, 0.8333, 0.068], ["C", 0.6667, 1.0, 0.068], ["C", 0.8333, 0.3333, 0.068], ["C", 0.0, 0.6667, 0.068], ["C", 0.0, 0.1667, 0.068], ["Si", 0.1667, 0.5, 0.1089], ["Si", 0.3333, 0.8333, 0.1089], ["Si", 0.1667, 1.0, 0.1089], ["Si", 0.3333, 0.3333, 0.1089], ["Si", 0.5, 0.6667, 0.1089], ["Si", 0.5, 0.1667, 0.1089], ["Si", 0.6667, 0.5, 0.1089], ["Si", 0.8333, 0.8333, 0.1089], ["Si", 0.6667, 1.0, 0.1089], ["Si", 0.8333, 0.3333, 0.1089], ["Si", 0.0, 0.6667, 0.1089], ["Si", 0.0, 0.1667, 0.1089], ["C", 0.1667, 0.6667, 0.1226], ["C", 0.3333, 0.0, 0.1226], ["C", 0.1667, 0.1667, 0.1226], ["C", 0.3333, 0.5, 0.1226], ["C", 0.5, 0.8333, 0.1226], ["C", 0.5, 0.3333, 0.1226], ["C", 0.6667, 0.6667, 0.1226], ["C", 0.8333, 0.0, 0.1226], ["C", 0.6667, 0.1667, 0.1226], ["C", 0.8333, 0.5, 0.1226], ["C", 0.0, 0.8333, 0.1226], ["C", 0.0, 0.3333, 0.1226], ["Si", 0.1667, 0.6667, 0.1634], ["Si", 0.3333, 0.0, 0.1634], ["Si", 0.1667, 0.1667, 0.1634], ["Si", 0.3333, 0.5, 0.1634], ["Si", 0.5, 0.8333, 0.1634], ["Si", 0.5, 0.3333, 0.1634], ["Si", 0.6667, 0.6667, 0.1634], ["Si", 0.8333, 0.0, 0.1634], ["Si", 0.6667, 0.1667, 0.1634], ["Si", 0.8333, 0.5, 0.1634], ["Si", 0.0, 0.8333, 0.1634], ["Si", 0.0, 0.3333, 0.1634], ["C", 1.0, 0.5, 0.1769], ["C", 0.1667, 0.8333, 0.1769], ["C", 0.0, 0.0, 0.1769], ["C", 0.1667, 0.3333, 0.1769], ["C", 0.3333, 0.6667, 0.1769], ["C", 0.3333, 0.1667, 0.1769], ["C", 0.5, 0.5, 0.1769], ["C", 0.6667, 0.8333, 0.1769], ["C", 0.5, 1.0, 0.1769], ["C", 0.6667, 0.3333, 0.1769], ["C", 0.8333, 0.6667, 0.1769], ["C", 0.8333, 0.1667, 0.1769], ["Si", 1.0, 0.5, 0.2179], ["Si", 0.1667, 0.8333, 0.2179], ["Si", 0.0, 0.0, 0.2179], ["Si", 0.1667, 0.3333, 0.2179], ["Si", 0.3333, 0.6667, 0.2179], ["Si", 0.3333, 0.1667, 0.2179], ["Si", 0.5, 0.5, 0.2179], ["Si", 0.6667, 0.8333, 0.2179], ["Si", 0.5, 1.0, 0.2179], ["Si", 0.6667, 0.3333, 0.2179], ["Si", 0.8333, 0.6667, 0.2179], ["Si", 0.8333, 0.1667, 0.2179], ["C", 0.1667, 0.6667, 0.2315], ["C", 0.3333, 0.0, 0.2315], ["C", 0.1667, 0.1667, 0.2315], ["C", 0.3333, 0.5, 0.2315], ["C", 0.5, 0.8333, 0.2315], ["C", 0.5, 0.3333, 0.2315], ["C", 0.6667, 0.6667, 0.2315], ["C", 0.8333, 0.0, 0.2315], ["C", 0.6667, 0.1667, 0.2315], ["C", 0.8333, 0.5, 0.2315], ["C", 0.0, 0.8333, 0.2315], ["C", 0.0, 0.3333, 0.2315], ["H", 0.1667, 0.6667, 0.2547], ["H", 0.3333, 0.0, 0.2547], ["H", 0.1667, 0.1667, 0.2547], ["H", 0.3333, 0.5, 0.2547], ["H", 0.5, 0.8333, 0.2547], ["H", 0.5, 0.3333, 0.2547], ["H", 0.6667, 0.6667, 0.2547], ["H", 0.8333, 0.0, 0.2547], ["H", 0.6667, 0.1667, 0.2547], ["H", 0.8333, 0.5, 0.2547], ["H", 0.0, 0.8333, 0.2547], ["H", 0.0, 0.3333, 0.2547], ["P", 0.1383, 0.8671, 0.8186], ["O", 0.7469, 0.3035, 0.7673], ["O", 0.0446, 0.0658, 0.8564], ["O", 0.3184, 0.6529, 0.6279], ["Hf", 0.0729, 0.9648, 0.7538], ["P", 0.4662, 0.7992, 0.6969], ["O", 0.4844, 0.7867, 0.863], ["O", 0.47, 0.968, 0.9647], ["O", 0.0118, 0.159, 0.6717], ["O", 0.476, 0.071, 0.7511], ["O", 0.9809, 0.8078, 0.9184], ["O", 0.8994, 0.9418, 0.7766], ["O", 0.4581, 0.2565, 0.6642], ["O", 0.1453, 0.0173, 0.6763], ["Hf", 0.4881, 0.4051, 0.8335], ["O", 0.3041, 0.4119, 0.8177], ["O", 0.2715, 0.1123, 0.7409], ["O", 0.1923, 0.5024, 0.6808], ["O", 0.6325, 0.701, 0.7376], ["P", 0.7477, 0.371, 0.8678], ["O", 0.8216, 0.5397, 0.8657], ["O", 0.3323, 0.8349, 0.9198], ["O", 0.3596, 0.6707, 0.7187], ["O", 0.2214, 0.9595, 0.8444], ["O", 0.1757, 0.0567, 0.8985], ["O", 0.1294, 0.2576, 0.8981], ["O", 0.3623, 0.8191, 0.6767], ["Hf", 0.714, 0.7328, 0.6584], ["O", 0.975, 0.7809, 0.83], ["Hf", 0.9888, 0.5704, 0.8364], ["P", 0.8634, 0.6782, 0.9333], ["O", 0.3309, 0.6965, 0.965], ["O", 0.6581, 0.3677, 0.629], ["O", 0.6713, 0.334, 0.9646], ["O", 0.7506, 0.3036, 0.8974], ["O", 0.7127, 0.6687, 0.9262], ["Hf", 0.6669, 0.0779, 0.749], ["O", 0.8546, 0.5411, 0.9243], ["O", 0.5647, 0.9298, 0.7151], ["O", 0.4854, 0.0233, 0.6297], ["O", 0.9965, 0.0295, 0.6264], ["O", 0.8648, 0.6914, 0.9665], ["O", 0.8749, 0.8912, 0.6795], ["Hf", 0.1676, 0.6444, 0.6553], ["Hf", 0.2909, 0.7254, 0.8797], ["O", 0.8395, 0.1386, 0.7837], ["O", 0.5511, 0.7429, 0.6803], ["Hf", 0.3547, 0.4565, 0.8955], ["O", 0.3254, 0.1501, 0.966], ["O", 0.0514, 0.6738, 0.688], ["O", 0.385, 0.0468, 0.7005], ["O", 0.7159, 0.5218, 0.7607], ["O", 0.6479, 0.8004, 0.9637], ["O", 0.6023, 0.6165, 0.815], ["P", 0.0041, 0.1678, 0.6386], ["O", 0.4448, 0.4583, 0.7598], ["P", 0.5528, 0.3937, 0.6485], ["P", 0.2704, 0.5011, 0.7085], ["P", 0.0181, 0.0231, 0.688], ["O", 0.1861, 0.8313, 0.6308], ["O", 0.4793, 0.6469, 0.9228], ["O", 0.8503, 0.3489, 0.8473], ["O", 0.0157, 0.0545, 0.7195], ["O", 0.0954, 0.4193, 0.7914], ["O", 0.0224, 0.0178, 0.9637], ["O", 0.0986, 0.7103, 0.8717], ["O", 0.0101, 0.5101, 0.6285], ["O", 0.5894, 0.352, 0.8018], ["O", 0.2911, 0.1293, 0.625], ["P", 0.3322, 0.8331, 0.9521], ["Hf", 0.0162, 0.8595, 0.8736], ["O", 0.7594, 0.9302, 0.8217], ["P", 0.5871, 0.6613, 0.9447], ["Hf", 0.5825, 0.5055, 0.7252], ["P", 0.2338, 0.5035, 0.8098], ["O", 0.6244, 0.5144, 0.671], ["O", 0.9749, 0.5335, 0.7345], ["Hf", 0.5303, 0.6461, 0.7753], ["O", 0.5238, 0.5425, 0.8668], ["O", 0.8248, 0.1824, 0.9627], ["Hf", 0.644, 0.7555, 0.8503], ["O", 0.8669, 0.1705, 0.6288], ["O", 0.157, 0.9594, 0.7919], ["O", 0.1394, 0.3041, 0.6274], ["O", 0.4857, 0.4642, 0.6277], ["O", 0.1969, 0.8332, 0.965], ["O", 0.1832, 0.5463, 0.8381], ["O", 0.1616, 0.7418, 0.8109], ["P", 0.1614, 0.1638, 0.8769], ["O", 0.8086, 0.6046, 0.7084], ["O", 0.9897, 0.4851, 0.9647], ["P", 0.7933, 0.9809, 0.7908], ["P", 0.9621, 0.646, 0.7157], ["O", 0.1706, 0.3209, 0.9644], ["Hf", 0.9706, 0.3649, 0.7539], ["P", 0.725, 0.4221, 0.7827], ["O", 0.8659, 0.5115, 0.7997], ["P", 0.414, 0.1323, 0.7286], ["O", 0.3784, 0.3442, 0.9242], ["O", 0.0339, 0.7895, 0.7338], ["O", 0.59, 0.3127, 0.8584], ["O", 0.5259, 0.2893, 0.7233], ["O", 0.8198, 0.6808, 0.6289], ["O", 0.845, 0.2032, 0.7284], ["Hf", 0.8231, 0.3444, 0.9396], ["O", 0.8123, 0.8105, 0.8738], ["O", 0.6436, 0.9015, 0.7739], ["O", 0.2302, 0.546, 0.8971], ["O", 0.1606, 0.4197, 0.7322], ["Hf", 0.3385, 0.0301, 0.657], ["O", 0.3085, 0.2768, 0.8637], ["O", 0.3477, 0.6368, 0.7929], ["Hf", 0.1951, 0.1782, 0.9399], ["O", 0.53, 0.5305, 0.9654], ["O", 0.3798, 0.454, 0.7033], ["O", 0.6722, 0.8311, 0.6275]]}, "definitions": "The barrier for holes is the channel's valence edge less the insulator's, and that for electrons is the insulator's conduction edge less the channel's. By our own rule, the glass's valence edge passes over one filled level for every 20 anions, which in oxides usually puts it 0.2 to 0.7 eV under the highest, and with nitrogen can put it further. Its conduction edge passes over up to as many empty levels that are spread over fewer than ten atoms.", "run_times": ["r²SCAN and HSE06 on the channel's crystal (8 atoms): 8 s on 16 vCPUs (Intel Xeon).", "melt, quench and vibrations of the glass with PET-MAD, 6 runs (104 atoms): 1,494 to 1,848 s each on 4 vCPUs (AMD EPYC).", "r²SCAN relaxation of the glass in the DFT code, 6 runs (104 atoms): 165 to 645 s each on 16 vCPUs (AMD EPYC, Intel Xeon).", "levels of the glass in the DFT code, once with HSE06 and twice with dielectric-dependent PBE0, 6 runs (104 atoms): 415 to 674 s each on 16 vCPUs (AMD EPYC, Intel Xeon).", "melt and quench of the insulator on the channel with PET-MAD, 10 runs (284 atoms): 858 to 2,863 s each on 16 vCPUs (AMD EPYC, Intel Xeon).", "r²SCAN relaxation of the stack in the DFT code, 10 runs (380 atoms): 265 to 734 s each on 16 vCPUs (AMD EPYC, Intel Xeon)."]}